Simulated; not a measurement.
{"formula": "Mn2Pd9Bi", "space_group": "P4/mmm", "property": "relaxed structure and formation energy", "method": {"name": "r²SCAN", "program": "dft", "known_error": "On magnetic metals in our tests, it missed measured formation enthalpies by 0.08 eV per atom and volumes by 2% on average. Its competing phases and elements may have used any of our builds. Put on one zero, their energies agreed within 0.13 meV per atom in nine of ten, but about one magnetic run in fifty ended in another state."}, "notes": ["A learned potential took the relaxation's first steps, and DFT finished it. No distortion of lower symmetry was looked for, except any that an order of spins or orbitals brings, so the crystal may be unstable against one.", "The values with spin–orbit coupling rest on a further run, with no atom moved and the spins started along c. All the others leave it out. In our tests on four compounds of Pb, formation energies lay 0.12 eV per atom below measured enthalpies on average without the coupling, and 0.03 below with it.", "The hull is built from a list of measured and predicted phases of these elements, in the same method. Most of those were relaxed by a learned potential and then loosely by DFT, which in a few left the potential's cell as it was.", "In our tests the cohesive energies of 22 transition metals missed by 0.4 eV per atom on average, and a compound carries its elements' errors in proportion.", "Without spin–orbit coupling, which lowers free atoms of Tl, Pb, Bi and Po, the cohesive energy is too high.", "The states at the Fermi level are averaged over about 0.1 eV.", "A label such as Pd1 counts that element's sites, in the structure's order.", "The formation energy is relative to antiferromagnetic δ-Mn (lower in r²SCAN than its usual form), fcc Pd (ferromagnetic in r²SCAN, unlike the real metal; the moments lower that metal by about 10 meV per Pd atom) and rhombohedral Bi.", "Our list of phases has no other structure of this formula, so none was compared.", "r²SCAN can give a metal moments that are too large, or that the real one lacks, and can choose the wrong order."], "caution": "Some of these results are doubtful; see the notes after them.", "values": {"formation_energy_eV_per_atom": -0.321, "energy_above_hull_meV_per_atom": 6, "cohesive_energy_eV_per_atom": 4.12, "band_gap_eV": 0.0, "states_at_fermi_level_per_eV_per_atom": 0.63, "unenhanced_sommerfeld_coefficient_mJ_per_K2_per_mol_of_atoms": 1.49, "density_g_per_cm3": 11.3, "volume_Å3_per_atom": 15.63, "magnetic_order": "ferromagnetic", "kind_of_order_is_decided_in_this_method": false, "net_moment_μB_per_formula_unit": 9.84, "formation_energy_with_spin_orbit_eV_per_atom": -0.3, "band_gap_with_spin_orbit_eV": 0.0, "states_at_fermi_level_with_spin_orbit_per_eV_per_atom": 0.64, "dimensions_of_bonding": 3, "is_polar": false, "nearest_neighbours_Å": {"Mn–Pd": 2.73, "Pd–Pd": 2.75, "Pd–Bi": 2.81}, "neighbours": {"Mn": "12 Pd (4 at 2.73, 4 at 2.77 and 4 at 2.82 Å) [cuboctahedron]", "Pd1": "4 Bi at 2.81 Å and 8 Pd at 2.90 Å [cuboctahedron]", "Pd2": "4 Mn at 2.73 Å and 8 Pd (4 at 2.76 and 4 at 2.81 Å) [cuboctahedron]", "Pd3": "8 Pd (4 at 2.75 and 4 at 2.76 Å) and 4 Mn at 2.82 Å [cuboctahedron]", "Pd4": "8 Pd (2 at 2.75, 4 at 2.81 and 2 at 2.90 Å), 2 Mn at 2.77 Å and 2 Bi at 2.90 Å [cuboctahedron]", "Bi": "12 Pd (4 at 2.81 and 8 at 2.90 Å) [cuboctahedron]"}, "shortest_distances_of_other_pairs_Å": {"Mn–Mn": 3.75, "Bi–Bi": 3.98}, "lowest_mixture_of_other_formulas": [{"formula": "MnPd3", "space_group": "I4/mmm", "share_of_atoms": 0.5, "formation_energy_eV_per_atom": -0.364, "structure_is_from": "the Materials Project"}, {"formula": "MnPd9Bi2", "space_group": "P4/mmm", "share_of_atoms": 0.5, "formation_energy_eV_per_atom": -0.29, "structure_is_from": "Alexandria"}], "energy_above_that_mixture_meV_per_atom": 6}, "structure": {"cell": {"a": 3.981, "c": 11.837}, "sites": [["Mn", "2g", 0, 0, 0.3416], ["Pd", "1c", 0.5, 0.5, 0], ["Pd", "2e", 0, 0.5, 0.5], ["Pd", "2h", 0.5, 0.5, 0.3385], ["Pd", "4i", 0, 0.5, 0.1784], ["Bi", "1a", 0, 0, 0]], "relaxed_in": "r²SCAN", "before_relaxation": {"source": "a calculated one from the Alexandria database", "space_group": "P4/mmm", "cell": {"a": 4.005, "c": 11.941}, "sites": [["Mn", "2g", 0, 0, 0.342], ["Pd", "1c", 0.5, 0.5, 0], ["Pd", "2e", 0, 0.5, 0.5], ["Pd", "2h", 0.5, 0.5, 0.3385], ["Pd", "4i", 0, 0.5, 0.1789], ["Bi", "1a", 0, 0, 0]]}}, "notes_on_the_results": {"notes": ["The relaxed crystal is itself among the listed phases, one from Alexandria.", "The magnetic order is undecided, since the lowest states are too close to rank with confidence."]}, "run_times": {"relaxation_and_ground_state": ["The learned potential PET-OMat, first guess at the structure, which DFT may not use (12 atoms): 7 s on 4 vCPUs (Intel Xeon).", "r²SCAN single point, 14 runs (spin-polarised): from 10 s (12 atoms, 50 k-points) to 6.5 min (48 atoms, 64 k-points, light settings) on 4 vCPUs, summing to 17 min.", "r²SCAN single point, 3 runs (spin-polarised): from 17 s (24 atoms, 128 k-points, light settings) to 74 s (24 atoms, 324 k-points) on 16 vCPUs, summing to 2.1 min.", "r²SCAN relaxation (12 atoms, 196 k-points, spin-polarised, 5 steps): 30 s on 4 vCPUs (AMD EPYC 9R45).", "r²SCAN single point with band energies (12 atoms, 648 k-points, bands at 126 k-points, spin-polarised): 19 s on 16 vCPUs (AMD EPYC).", "r²SCAN single point with density of states (12 atoms, 150 k-points, 1,200-point k-mesh for the density of states, spin-polarised): 46 s on 4 vCPUs (Intel Xeon Platinum 8559C).", "r²SCAN+SOC single point with density of states (12 atoms, 150 k-points, 1,200-point k-mesh for the density of states): 8.2 min on 4 vCPUs (AMD EPYC 9R45).", "Together these used 2.4 vCPU-hours."]}}